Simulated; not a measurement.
{"property": "migration barrier, by several methods", "host": "HfO2", "host_structure": "monoclinic", "defect": "interstitial C", "charge": 4, "unpaired_electrons": 0, "definition": "The highest point of the lowest path that was found on which the guest can travel without end in at least one direction, counted from the defect's lowest form (a form is a relaxed local minimum), at a fixed charge and spin. As for diffusion in equilibrium, the path needn't pass through that form, though a guest that starts there has to get out of it first. The guest may take a host atom's site while that atom stays beside it (within 3.3 Å for the lowest form, unless the path has a lower one, and about 4.7 Å on the way, or 0.3 Å more in the larger cell). It leaves out the energy to form the defect, and any trapping at others. That path is r²SCAN's, for travel along [0 0 1]. A rough first look in r²SCAN tried the charges +4, +2, 0 and −2. This one was taken as the lowest of those over part of the gap. It needn't be the stable one at a given Fermi level.", "in_every_method": "The structures are r²SCAN's, in fixed supercells on the host's r²SCAN lattice, and the other methods' values are at those. A method shares the doubts of those that it builds on. There is no zero-point, thermal or spin–orbit term, and the two functionals have no added dispersion term. The values are for supercells with no spin polarisation, and a state with opposite moments on two parts of the defect can be lower. A charged cell has a uniform background, and no correction, which would nearly cancel in a barrier.", "check_against_measurements": "The only measured barriers of interstitials in oxides were of H, Li and He in TiO₂, SnO₂ and In₂O₃. The methods agreed far better with each other than with those. The search can miss a lower form or path, which no later method would mend, and a measured barrier can include trapping or be along a harder direction.", "methods": [{"method": "r²SCAN", "program": "dft", "how": "Plane-wave PAW DFT, on the host's r²SCAN lattice, with the supercell fixed and all atoms free. Forms were relaxed from many starts and joined by climbing-image elastic bands, in r²SCAN at 420 eV, in 96 sites with one mean-value k-point. The search then went on from its low forms and hops in 240 sites with the Γ point. In all it took 172 relaxations and 147 bands in r²SCAN. r²SCAN's barrier is from single points on the deciding structures, at 520 eV with one mean-value k-point. Those runs were made earlier, and aren't among the times below.", "known_error": "It missed 5 measured barriers in oxides by 0.42 eV on average (at worst 1.16 too low).", "barrier_eV": 0.69}, {"method": "HSE06", "program": "dft", "how": "r²SCAN's value, plus the change from r²SCAN to HSE06 in self-consistent single points, in 96 sites at 520 eV with one mean-value k-point.", "known_error": "It missed 5 measured barriers in oxides by 0.44 eV on average (at worst 1.17 too low).", "barrier_eV": 0.74}, {"method": "RPA+ on r²SCAN's orbitals", "program": "dft", "how": "r²SCAN's value, plus the change from r²SCAN to exact exchange with random-phase correlation and a local short-range correction, evaluated once on r²SCAN's orbitals. That is for the whole cell of 96 sites at 500 eV, without the cores' correlation, at the one k-point (½, ½, 0).", "known_error": "It missed 5 measured barriers in oxides by 0.47 eV on average (at worst 1.16 too low). Another k-point moved its change by up to 0.24 eV in a test with a small gap, and by 0.03 or less in four others.", "barrier_eV": 0.69, "each_run_with_its_scf": ["33.5 minutes on 60 vCPUs, with 40 GiB", "32.3 minutes on 60 vCPUs, with 40 GiB"]}, {"method": "RPA+ on HSE06's orbitals", "program": "dft", "how": "HSE06's value, plus the change from HSE06 to exact exchange with random-phase correlation and a local short-range correction, evaluated once on HSE06's orbitals. That is for the whole cell of 96 sites at 500 eV, without the cores' correlation, at the one k-point (½, ½, 0).", "known_error": "It missed 5 measured barriers in oxides by 0.47 eV on average (at worst 1.16 too low). Other k-points moved its change by up to 0.05 eV in five hops in Si and Ge.", "barrier_eV": 0.7, "each_run_with_its_scf": ["75.8 minutes on 60 vCPUs, with 62 GiB", "85.1 minutes on 60 vCPUs, with 62 GiB"]}, {"method": "CCSD(T) embedded in RPA+", "program": "dft", "how": "The value in RPA+ on HSE06's orbitals, plus the change when coupled cluster with singles, doubles and perturbative triples replaces it for a region around the defect, in the same cell and at the same k-point. It keeps about 8 to 11 virtual natural orbitals for each occupied one, with an MP2 correction for more. The rest of the crystal stays in RPA+.", "known_error": "It missed 5 measured barriers in oxides by 0.46 eV on average (at worst 1.13 too low). A larger region or more virtual orbitals moved it by up to 0.03 eV in five simple closed-shell hops.", "why_null": "It wasn't run, since a region of whole shells, with all the nearest neighbours of the atoms that change, would have over about 48 occupied orbitals, the limit that was set for these machines' memory.", "barrier_eV": null}], "structures": {"about": "r²SCAN's places in the smaller cell, in Å, of the atoms near the change, at the minimum and then at the saddle, where like atoms are paired by nearness. The saddle needn't lie beside the minimum, so the arrows needn't show a single hop, and an atom's periodic image may be nearer to the guest than the place that is shown.", "unit_cell_ang": [[5.114, 0.0, 0.0], [0.0, 5.182, 0.0], [-0.871, 0.0, 5.223]], "supercell_ang": [[-1.741, 0.0, 10.446], [9.357, 0.0, 5.223], [-0.871, 10.363, 5.223]], "atoms": ["C 0.00 0.00 0.00 → 0.62 1.06 0.77", "O -0.31 1.24 -0.01 → -0.31 1.91 0.39", "O 0.23 -0.74 -1.01 → 0.53 -1.49 -1.40", "O -0.01 -0.59 1.15 → 0.20 -0.17 0.85", "O 1.83 1.62 1.94 → 1.43 1.50 1.75", "O 2.32 1.58 -0.65 → 1.97 1.45 -0.48", "Hf 1.80 0.24 -2.21 → 1.63 0.06 -2.11", "Hf -1.36 -2.53 -1.62 → -1.25 -2.47 -1.59", "Hf 1.36 -2.29 0.63 → 1.29 -2.16 0.50", "Hf 1.35 3.16 0.61 → 1.32 3.40 0.51", "Hf -2.10 0.53 1.18 → -1.96 0.47 1.08", "Hf -1.27 2.71 -1.71 → -1.28 2.73 -1.69", "O 2.68 -0.98 -0.45 → 2.82 -0.96 -0.42", "O -2.77 1.62 -0.55 → -2.75 1.60 -0.57", "O 0.07 1.40 -2.53 → -0.12 1.17 -2.30", "O -0.44 -3.11 0.22 → -0.55 -2.97 0.40", "O -2.38 -0.93 -0.34 → -2.38 -0.93 -0.40", "O -0.93 1.29 2.69 → -0.99 1.07 2.88", "O 0.42 3.74 -1.17 → 0.47 3.80 -1.32", "O 0.00 -3.84 -2.36 → -0.10 -4.05 -2.23", "O 0.83 -0.72 -3.78 → 0.91 -0.54 -3.99", "Hf 0.79 0.17 3.25 → 0.77 0.07 3.38", "O 2.27 -3.63 -0.62 → 2.28 -3.62 -0.60", "O -1.91 -1.02 -2.95 → -1.94 -1.00 -2.98", "O -0.02 4.48 1.36 → 0.05 4.67 1.29", "Hf 3.44 0.51 0.99 → 3.48 0.46 0.99", "O 2.24 -1.04 2.20 → 2.19 -1.00 2.20", "O -2.28 4.22 -0.41 → -2.24 4.21 -0.38", "O 3.27 -1.02 -3.06 → 3.22 -1.05 -3.03"]}, "run_times": ["r²SCAN single point, in the DFT code, 2 runs (97 atoms): 15 to 17 s each on 16 vCPUs (AMD EPYC).", "HSE06 single point, in the DFT code, 2 runs (97 atoms): 72 to 87 s each on 16 vCPUs (AMD EPYC).", "RPA+ single point on r²SCAN's orbitals, in the DFT code, 2 runs (97 atoms): 1,940 to 2,012 s each on 60 vCPUs (AMD EPYC).", "RPA+ single point on HSE06's orbitals, in the DFT code, 2 runs (97 atoms): 4,548 to 5,107 s each on 60 vCPUs (Intel Xeon)."]}